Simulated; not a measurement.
{"formula": "Pd2Ga", "space_group": "Pnma", "property": "relaxed structure and ground state", "method": {"name": "PBE", "program": "VASP 6.6.1", "in_general": "The crystal is relaxed with density functional theory in VASP, a plane-wave PAW code, using PBE, a GGA functional, with spin. DFT starts from a learned potential's guess (PET-MAD or PET-OMat) where that lies near the starting structure, and from the starting structure too where the guess goes far. A few collinear magnetic orders are tried wherever a moment survives, and the relaxation keeps the starting symmetry unless such an order lowers it. All this is at 0 K, for perfectly ordered crystals, without zero-point energy, spin–orbit coupling, a Hubbard U or long-range dispersion forces. VASP gives the energies, forces and stresses, and our own optimiser moves the atoms and the cell, with the stress corrected for the finite cutoff."}, "values": {"volume_Å3_per_atom": 15.04, "density_g_per_cm3": 10.4, "formation_energy_eV_per_atom": -0.627, "band_gap_eV": 0.0, "magnetic_order": "none"}, "structure": {"cell": {"a": 5.581, "b": 4.103, "c": 7.883}, "sites": [["Pd", "4c", 0.0415, 0.25, 0.2086], ["Pd", "4c", 0.1642, 0.25, 0.5662], ["Ga", "4c", 0.2043, 0.25, 0.8922]], "relaxed_in": "PBE", "starting_structure": "a measured one from the Crystallography Open Database", "before_relaxation": {"space_group": "Pnma", "cell": {"a": 5.483, "b": 4.056, "c": 7.786}, "sites": [["Pd", "4c", 0.0429, 0.25, 0.2106], ["Pd", "4c", 0.1651, 0.25, 0.5666], ["Ga", "4c", 0.2016, 0.25, 0.8932]]}}, "measured": ["Measured at 295 K: a = 5.483 Å, b = 4.056 Å and c = 7.786 Å (Kovnir et al., Zeitschrift für Kristallographie - New Crystal Structures 223, 7, 2008; COD 8102983). The relaxed volume is 4.2% larger. In the measured cell, the relaxed fractional coordinates put every atom within 0.02 Å of its measured place."], "notes_on_the_results": {"notes": ["Relaxed Pd₂Ga: space group Pnma, 12 atoms in the primitive cell, 15.04 Å³ per atom, 10.40 g/cm³", "Neighbours: Pd1 has 5 Ga (2 at 2.59, 1 at 2.65 and 2 at 2.88 Å) and 8 Pd at 2.86 to 3.02 Å. Pd2 has 5 Ga (4 at 2.57 to 2.59 and 1 at 3.03 Å) and 8 Pd at 2.86 to 3.02 Å. Ga has 10 Pd at 2.57 to 3.03 Å. The shortest Ga–Ga distance is 3.51 Å.", "Formation energy: −0.627 eV per atom, from fcc Pd (space group Fm-3m, ferromagnetic in PBE, unlike the real metal) and α-Ga (space group Cmce).", "Magnetism: no moments. No lower state came from starting with parallel spins.", "Band gap (PBE): none, so it is a metal. The density of states at the Fermi level, averaged over about 0.1 eV, is 0.43 per eV per atom."]}, "run_times": {"this_calculation": ["VASP, PBE single point, 4 runs (12 atoms): from 51 s (120 k-points, light settings) to 2.0 min (240 k-points) on 16 vCPUs, summing to 5.5 min.", "The learned potential PET-OMat, finite-difference Hessian to precondition DFT's relaxation, 2 runs (12 atoms): 7 to 8 s each on 4 vCPUs (Intel Xeon).", "VASP, PBE relaxation, 2 runs (12 atoms): 3.0 min (120 k-points, 3 steps) and 5.2 min (240 k-points, 2 steps) on 16 vCPUs (AMD EPYC).", "VASP, PBE single point with band energies (12 atoms, 240 k-points, bands at 137 k-points): 6.5 min on 16 vCPUs (AMD EPYC).", "Together these used 5.4 vCPU-hours."]}}